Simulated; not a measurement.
{"formula": "Cr2MnZn", "space_group": "P4mm", "property": "altermagnetism and spin splitting", "method": {"name": "r²SCAN", "program": "dft", "known_error": "Its classing of a given order agreed with a second analysis for all 137 antiferromagnets in our tests, so it is as sure as the calculated order and structure."}, "notes": ["The remaining notes are on the crystal's structure and ground state.", "r²SCAN puts the magnetic metals Cr, Fe and Co too low in energy beside many of their compounds, so one that has been made can seem unstable, most of all where that element is among its competing phases.", "r²SCAN can give a metal moments that are too large, or that the real one lacks, and can choose the wrong order.", "r²SCAN's large moments on Cr made several metals' volumes over 5% too large in our tests."], "values": {"is_altermagnet": false, "largest_spin_moment_within_a_sphere_μB": 3.8}, "structure": {"cell": {"a": 3.133, "c": 5.735}, "sites": [["Cr", "1a", 0, 0, 0], ["Cr", "1b", 0.5, 0.5, 0.2479], ["Mn", "1a", 0, 0, 0.4961], ["Zn", "1b", 0.5, 0.5, 0.7468]], "relaxed_in": "r²SCAN", "starting_structure": "a calculated one from the Alexandria database"}, "ground_state": {"method": "r²SCAN", "program": "dft", "energy_above_hull_meV_per_atom": 44, "magnetic_order": "antiferromagnetic"}, "notes_on_the_results": {"notes": ["In the calculated order, spins are opposed in all of the Cr1–Cr2 pairs at 2.63 Å and in all of the Cr2–Mn pairs at 2.63 Å. An element's sites are numbered as they come in the structure. The real crystal's pattern can be another.", "It isn't an altermagnet, since a translation takes one spin's atoms to the other's, which makes the two spins' bands the same at every k-point. None of the orders that were searched is one."]}}